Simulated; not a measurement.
{"molecule": "YCl3(py)", "what": "How trichloro(pyridine)yttrium ionises, takes up an electron and breaks into ions, in the gas", "formula": "C5H5Cl3NY", "ligands": {"py": "pyridine"}, "about": "Each species is calculated as one molecule in vacuum, in its lowest form found. Molecules are chosen to fill series, and some have never been made.", "series": ["The ions of MCl3(py), in the gas", "The ions of YCl3L (L neutral), in the gas", "Ions by the loss of Cl from MCl3(py), in the gas", "Ions by the loss of Cl from YCl3L (L neutral), in the gas", "Ions by the loss of py from MCl3(py), in the gas", "Ions by the loss of L from YCl3L (L neutral), in the gas"], "method": {"program": "PySCF 2.15.1, with density fitting. Our own code converges most of its orbitals, by direct minimisation, moves the atoms, and does some of its sums in a faster order.", "structures": "Relaxed in ωB97X-D3(BJ) and def2-TZVP (def2-SVP on C and H past 12 atoms), with core potentials beyond Kr, and with diffuse s and p functions for an anion. Differences of its forces gave the harmonic vibrations. Hirshfeld's charges and spins rest on spherical, spin-restricted Hartree–Fock atoms in their ground configurations, with fractional fillings.", "search": "A neutral's shapes, conformers and spins were searched with the learned potential OrbMol-v2, and then with DFT. Each ion was relaxed in its likely spins, first in def2-SVP, from the neutral's structure, from forms that the potential proposed and, with up to 8 atoms, from stretched and bent ones. It's the lowest form that any start reached, even if its bonds changed. Other isomers weren't searched for, and may lie lower.", "energies": "Differences of single points on those structures, with all electrons and scalar relativity (X2C), in x2c-TZVPPall with diffuse s, p and d functions (on H, x2c-TZVPall with a diffuse s). Each electronic state is the lowest found in ωB97X-D3(BJ), and the other methods start from it. Open shells are unrestricted, and so is a singlet where that was found to lower it. The main method is ωB97M-V, whose VV10 term is added after convergence, and B2GP-PLYP is a double hybrid. Each species has the spin that is lowest in ωB97M-V, unless all three other functionals put another lower. PBE0, and r²SCAN more so, tend to spread a hole or an extra electron too widely, which makes such ions too stable. An anion counts only if it holds its electron, in ωB97M-V and at its own structure, since the energy of one that doesn't depends on the basis.", "shared_terms": "Every method's value includes the same spin–orbit shift, from two-component X2C with Boettger's screening, in a split-valence basis, with 30% exact and 70% non-collinear Slater exchange, whose spin part is scaled where a transition metal's spin would otherwise change. In tests that scaling itself lowered a state by up to 0.14 eV (2% of an ionisation energy), and which states had it isn't recorded. The shift can also miss much of a degenerate level's lowering, which matters most in small radicals of heavy metals. Adiabatic values and thresholds are for 0 K, with the same unscaled zero-point energies. Vertical ones have none. An affinity is positive where the anion lies below the neutral.", "neutrals_whose_search_was_refined_in_PBE0-D3(BJ)_in_dft": ["YCl3(py)", "YCl3", "pyridine"]}, "checks_against_measurements": ["On 24 measured vertical ionisation energies of transition metals' compounds (d⁰ and d¹⁰ halides and oxides, metallocenes and two carbonyls), ωB97M-V is off by a mean of 0.22 eV (2.3%), which passes the limit of 5% that was set beforehand, as do its trends. It had no case like this one, so this counts as unchecked.", "On 23 measured adiabatic ionisation energies of transition metals' compounds (small oxides, carbonyls, Cp compounds and three monofluorides), ωB97M-V is off by a mean of 0.22 eV (2.9%), which passes the limit of 5% that was set beforehand, as do its trends. It had no case like this one, so this counts as unchecked.", "On 36 measured adiabatic electron affinities of transition metals' compounds (mostly oxides and carbonyls, with only two halides), ωB97M-V is off by a mean of 0.20 eV (9.8%), which passes the limit of 12% that was set beforehand, as do its trends. It had no case like this one, so this counts as unchecked.", "On 14 measured vertical detachment energies (two thirds of them of metal halides' closed-shell anions), ωB97M-V is off by a mean of 0.13 eV (2.7%), but that is too few to judge. It gave no value for 1 more. Its mean signed error is -2.0%, and its largest is 0.22 eV. Its differences between related molecules are 17% off, and 5 of the 5 that are clearly not zero have the right sign. The other methods' mean errors are PBE0-D3(BJ) 11.1% on 14, r²SCAN-D4 15.0% on 14, B2GP-PLYP-D3(BJ) 5.4% on 14, CCSD(T) 1.2% on 14.", "On 16 measured thresholds of dissociative ionisation (of halomethanes, three hydrides and three carbonyls), ωB97M-V is off by a mean of 0.25 eV (2.1%), which passes the limit of 3% that was set beforehand, as do its trends. It had no case like this one, so this counts as unchecked.", "Vertical affinities and the other thresholds have no check of their own."], "check_of_the_search": "120 of these molecules, of up to 25 atoms, were drawn at random and calculated again from other starts, with twice the search. Of 63 main-group ones, 59 kept their ionisation energies and adiabatic affinity within 0.05 eV (about 0.5% of an ionisation energy), and in 1 a value changed by over 0.2 eV or only one search found the ion. Of 57 with a transition metal, 54 kept their ionisation energies and adiabatic affinity within 0.05 eV (about 0.5% of an ionisation energy), and in none a value changed by over 0.2 eV or only one search found the ion.", "check_in_a_second_code": "Psi4 1.11 repeated ωB97M-V's single points for 56 small molecules drawn at random, from its own first guess and with no search for the electronic state. Of 99 adiabatic ionisation energies and affinities, 88 agree within 0.02 eV (about 0.2% of an ionisation energy, or 1% of an affinity), and 9 differ by over 0.1 eV. In 8 of those Psi4's total energies are the higher, as they would be if it stopped in a higher state. The median difference is 0.3 meV. ", "ionisation": {"vertical_ionisation_energy": {"eV": {"ωB97M-V": 10.67, "PBE0-D3(BJ)": 10.02, "r²SCAN-D4": 9.66, "B2GP-PLYP-D3(BJ)": 10.7}, "agreement": "They agree on its sign, and span 1.04 eV (10% of ωB97M-V's).", "of_which_eV": {"spin–orbit": -0.01}}, "adiabatic_ionisation_energy": {"eV": {"ωB97M-V": 9.62, "PBE0-D3(BJ)": 9.41, "r²SCAN-D4": 9.38, "B2GP-PLYP-D3(BJ)": 9.6}, "agreement": "They agree on its sign, and span 0.24 eV (2% of ωB97M-V's).", "of_which_eV": {"zero-point": 0.0, "spin–orbit": 0.0}}, "the_ion's_relaxation_from_the_neutral's_structure_in_ωB97M-V_eV": -1.05, "the_orbital_that_is_emptied_in_ωB97M-V": {"percent_on": {"Cl 3p": 100}, "rms_radius_Å": 2.6, "without_that_electron_it_is_a": "doublet"}}, "attachment": {"vertical_electron_affinity": {"eV": {"ωB97M-V": 0.88, "PBE0-D3(BJ)": 1.02, "r²SCAN-D4": 1.07, "B2GP-PLYP-D3(BJ)": 0.8}, "agreement": "They agree on its sign, and span 0.27 eV (31% of ωB97M-V's).", "of_which_eV": {"spin–orbit": 0.0}}, "adiabatic_electron_affinity": {"eV": {"ωB97M-V": 1.44, "PBE0-D3(BJ)": 1.53, "r²SCAN-D4": 1.59, "B2GP-PLYP-D3(BJ)": 1.34}, "agreement": "They agree on its sign, and span 0.25 eV (17% of ωB97M-V's).", "of_which_eV": {"zero-point": 0.12, "spin–orbit": 0.0}}, "anion's_vertical_detachment_energy": {"eV": {"ωB97M-V": 1.8, "PBE0-D3(BJ)": 1.89, "r²SCAN-D4": 1.9, "B2GP-PLYP-D3(BJ)": 1.67}, "agreement": "They agree on its sign, and span 0.23 eV (13% of ωB97M-V's).", "of_which_eV": {"spin–orbit": 0.0}}, "the_ion's_relaxation_from_the_neutral's_structure_in_ωB97M-V_eV": -0.44, "the_extra_electron's_orbital_in_the_relaxed_anion_in_ωB97M-V": {"percent_on": {"C 2p": 71, "N 2p": 22}, "rms_radius_Å": 2.0, "without_that_electron_it_is_a": "singlet"}}, "breaking": {"a_threshold_is": "The least energy that an electron has to bring, for two parts at rest in their lowest forms. An ion can appear later than that, since no barrier or rate of breaking is calculated, and attachment happens only at the molecule's resonances, which aren't calculated either. A negative threshold means that the step gives out energy. To break a bond into neutrals or an ion pair, an electron usually has to excite the molecule first, which can take several eV more than the energy given. Only the breaks that are listed were calculated, and another, such as one within a ligand or the loss of H2 or HX, may need less.", "breaks": [{"parts": [{"species": "YCl2(py)", "name": "dichloro(pyridine)yttrium", "spins": {"YCl2(py)": "doublet", "YCl2(py)⁺": "singlet", "YCl2(py)⁻": "singlet"}, "in_ωB97M-V_eV": {"adiabatic ionisation energy, to YCl2(py)⁺ (rearranged)": 5.64, "adiabatic electron affinity": 1.99}, "notes": ["YCl2(py) has 5 further Y–C contacts at a bonding distance (2.59, 2.61, 2.69 Å).", "YCl2(py)⁺ has 3 stretched or broken Y–C bonds (4.56, 5.10 Å).", "In the search's def2-SVP, the lowest form with the neutral's bonds is a singlet 0.8 eV higher, which may not be a minimum."]}, {"species": "Cl", "name": "chlorine atom", "spins": {"Cl": "doublet", "Cl⁺": "triplet", "Cl⁻": "singlet"}, "in_ωB97M-V_eV": {"adiabatic ionisation energy": 12.99, "adiabatic electron affinity": 3.59}}], "thresholds": [{"bond dissociation energy at 0 K": "YCl3(py) → YCl2(py) + Cl", "eV": {"ωB97M-V": 5.23, "PBE0-D3(BJ)": 5.16, "r²SCAN-D4": 5.15, "B2GP-PLYP-D3(BJ)": 5.29}, "agreement": "They agree on its sign, and span 0.14 eV (3% of ωB97M-V's).", "of_which_eV": {"zero-point": -0.1, "spin–orbit": -0.04}}, {"dissociative ionisation": "e⁻ + YCl3(py) → YCl2(py)⁺ (rearranged) + Cl + 2 e⁻", "eV": {"ωB97M-V": 10.86, "PBE0-D3(BJ)": 10.78, "r²SCAN-D4": 10.83, "B2GP-PLYP-D3(BJ)": 10.87}, "agreement": "They agree on its sign, and span 0.09 eV (1% of ωB97M-V's).", "of_which_eV": {"zero-point": -0.03, "spin–orbit": -0.04}, "dissociation_energy_of_YCl3(py)⁺_into_these_in_ωB97M-V_eV": 1.25}, {"dissociative ionisation": "e⁻ + YCl3(py) → YCl2(py) + Cl⁺ + 2 e⁻", "eV": {"ωB97M-V": 18.21, "PBE0-D3(BJ)": 18.13, "r²SCAN-D4": 18.18, "B2GP-PLYP-D3(BJ)": 18.18}, "agreement": "They agree on its sign, and span 0.08 eV (0% of ωB97M-V's).", "of_which_eV": {"zero-point": -0.1, "spin–orbit": -0.01}, "dissociation_energy_of_YCl3(py)⁺_into_these_in_ωB97M-V_eV": 8.6}, {"dissociative attachment": "e⁻ + YCl3(py) → YCl2(py)⁻ + Cl", "eV": {"ωB97M-V": 3.24, "PBE0-D3(BJ)": 3.26, "r²SCAN-D4": 3.27, "B2GP-PLYP-D3(BJ)": 3.3}, "agreement": "They agree on its sign, and span 0.06 eV (2% of ωB97M-V's).", "of_which_eV": {"zero-point": -0.15, "spin–orbit": -0.04}, "dissociation_energy_of_YCl3(py)⁻_into_these_in_ωB97M-V_eV": 4.68}, {"dissociative attachment": "e⁻ + YCl3(py) → YCl2(py) + Cl⁻", "eV": {"ωB97M-V": 1.64, "PBE0-D3(BJ)": 1.64, "r²SCAN-D4": 1.58, "B2GP-PLYP-D3(BJ)": 1.78}, "agreement": "They agree on its sign, and span 0.20 eV (12% of ωB97M-V's).", "of_which_eV": {"zero-point": -0.1, "spin–orbit": 0.0}, "dissociation_energy_of_YCl3(py)⁻_into_these_in_ωB97M-V_eV": 3.08}, {"ion pair": "e⁻ + YCl3(py) → YCl2(py)⁺ (rearranged) + Cl⁻ + e⁻", "eV": {"ωB97M-V": 7.28, "PBE0-D3(BJ)": 7.26, "r²SCAN-D4": 7.26, "B2GP-PLYP-D3(BJ)": 7.36}, "agreement": "They agree on its sign, and span 0.10 eV (1% of ωB97M-V's).", "of_which_eV": {"zero-point": -0.03, "spin–orbit": 0.0}}]}, {"parts": [{"species": "YCl3", "name": "yttrium trichloride", "spins": {"YCl3": "singlet", "YCl3⁺": "doublet", "YCl3⁻": "doublet"}, "in_ωB97M-V_eV": {"adiabatic ionisation energy": 10.6, "adiabatic electron affinity": 1.45}}, {"species": "pyridine", "name": "pyridine", "spins": {"pyridine": "singlet", "pyridine⁺": "doublet"}, "in_ωB97M-V_eV": {"adiabatic ionisation energy": 9.12}, "notes": ["No form of pyridine⁻ was found that holds its electron and lies less than 1 eV above pyridine, in ωB97X-D3(BJ) and without zero-point energy."]}], "thresholds": [{"bond dissociation energy at 0 K": "YCl3(py) → YCl3 + pyridine", "eV": {"ωB97M-V": 1.63, "PBE0-D3(BJ)": 1.63, "r²SCAN-D4": 1.62, "B2GP-PLYP-D3(BJ)": 1.75}, "agreement": "They agree on its sign, and span 0.13 eV (8% of ωB97M-V's).", "of_which_eV": {"zero-point": -0.06, "spin–orbit": 0.0}}, {"dissociative ionisation": "e⁻ + YCl3(py) → YCl3⁺ + pyridine + 2 e⁻", "eV": {"ωB97M-V": 12.23, "PBE0-D3(BJ)": 12.02, "r²SCAN-D4": 11.94, "B2GP-PLYP-D3(BJ)": 12.35}, "agreement": "They agree on its sign, and span 0.41 eV (3% of ωB97M-V's).", "of_which_eV": {"zero-point": -0.06, "spin–orbit": 0.0}, "dissociation_energy_of_YCl3(py)⁺_into_these_in_ωB97M-V_eV": 2.61}, {"dissociative ionisation": "e⁻ + YCl3(py) → YCl3 + pyridine⁺ + 2 e⁻", "eV": {"ωB97M-V": 10.75, "PBE0-D3(BJ)": 10.57, "r²SCAN-D4": 10.44, "B2GP-PLYP-D3(BJ)": 10.88}, "agreement": "They agree on its sign, and span 0.44 eV (4% of ωB97M-V's).", "of_which_eV": {"zero-point": -0.11, "spin–orbit": 0.0}, "dissociation_energy_of_YCl3(py)⁺_into_these_in_ωB97M-V_eV": 1.13}, {"dissociative attachment": "e⁻ + YCl3(py) → YCl3⁻ + pyridine", "eV": {"ωB97M-V": 0.18, "PBE0-D3(BJ)": 0.08, "r²SCAN-D4": 0.03, "B2GP-PLYP-D3(BJ)": 0.23}, "agreement": "They leave its sign open, as one is within 0.05 eV of zero, and span 0.20 eV (111% of ωB97M-V's).", "of_which_eV": {"zero-point": -0.07, "spin–orbit": 0.0}, "dissociation_energy_of_YCl3(py)⁻_into_these_in_ωB97M-V_eV": 1.62}, {"ion pair": "e⁻ + YCl3(py) → YCl3⁻ + pyridine⁺ + e⁻", "eV": {"ωB97M-V": 9.3, "PBE0-D3(BJ)": 9.03, "r²SCAN-D4": 8.85, "B2GP-PLYP-D3(BJ)": 9.35}, "agreement": "They agree on its sign, and span 0.50 eV (5% of ωB97M-V's).", "of_which_eV": {"zero-point": -0.13, "spin–orbit": 0.0}}]}], "notes": ["In ωB97M-V the lowest dissociative ionisation here is e⁻ + YCl3(py) → YCl3 + pyridine⁺ + 2 e⁻, at 10.75 eV. It's the lowest in the other methods too.", "In ωB97M-V the lowest dissociative attachment here is e⁻ + YCl3(py) → YCl3⁻ + pyridine, at 0.18 eV. It's the lowest in the other methods too."]}, "structures": [{"species": "YCl3(py)", "spin": "singlet", "in_ωB97X-D3(BJ)": {"parts": [{"part": "Y", "count": 1, "Hirshfeld_charge_e": 0.64}, {"part": "Cl", "count": 2, "distances_Å": {"Y–Cl": 2.467}, "Hirshfeld_charge_e": -0.32}, {"part": "Cl", "count": 1, "distances_Å": {"Y–Cl": 2.456}, "Hirshfeld_charge_e": -0.32}, {"part": "py", "count": 1, "distances_Å": {"Y–N": 2.393}, "Hirshfeld_charge_e": 0.34}], "angles_degrees": {"Cl–Y–Cl": [116, 117, 121], "Cl–Y–N": [97, 100]}, "zero_point_energy_eV": 2.581, "atoms_Å": "Y 0.000 0.000 0.000; Cl 1.827 -0.067 1.656; Cl -1.714 -1.771 -0.069; Cl -0.696 2.219 -0.790; C 0.654 -1.314 -2.928; C 1.338 -1.695 -4.077; C 2.713 -1.467 -4.142; C 3.355 -0.870 -3.056; C 2.598 -0.521 -1.944; N 1.274 -0.736 -1.887; H -0.422 -1.481 -2.820; H 0.798 -2.163 -4.902; H 3.281 -1.754 -5.031; H 4.430 -0.678 -3.065; H 3.051 -0.060 -1.061"}}, {"species": "YCl3(py)⁺", "spin": "doublet", "⟨S²⟩_in_ωB97M-V": 0.76, "starts_relaxed": {"by the learned potential": 20, "by DFT": 2}, "in_ωB97X-D3(BJ)": {"parts": [{"part": "Y", "count": 1, "Hirshfeld_charge_e": 0.84, "Hirshfeld_spin": 0.01}, {"part": "Cl", "count": 2, "distances_Å": {"Y–Cl": 2.548}, "Hirshfeld_charge_e": -0.02, "Hirshfeld_spin": 0.5}, {"part": "Cl", "count": 1, "distances_Å": {"Y–Cl": 2.399}, "Hirshfeld_charge_e": -0.24, "Hirshfeld_spin": 0.0}, {"part": "py", "count": 1, "distances_Å": {"Y–N": 2.333}, "Hirshfeld_charge_e": 0.44, "Hirshfeld_spin": 0.0}], "angles_degrees": {"Cl–Y–Cl": [62, 129, 131], "Cl–Y–N": [109, 110]}, "zero_point_energy_eV": 2.577, "atoms_Å": "Y 0.000 0.000 0.000; Cl 1.520 0.312 2.021; Cl -2.124 -1.108 -0.134; Cl 0.584 2.383 0.695; C 0.786 -1.449 -2.798; C 1.531 -1.813 -3.910; C 2.815 -1.283 -4.062; C 3.313 -0.406 -3.094; C 2.508 -0.090 -2.009; N 1.268 -0.602 -1.863; H -0.224 -1.838 -2.635; H 1.109 -2.502 -4.645; H 3.425 -1.552 -4.929; H 4.311 0.027 -3.177; H 2.857 0.592 -1.226"}}, {"species": "YCl3(py)⁻", "spin": "doublet", "⟨S²⟩_in_ωB97M-V": 0.77, "starts_relaxed": {"by the learned potential": 20, "by DFT": 2}, "in_ωB97X-D3(BJ)": {"parts": [{"part": "Y", "count": 1, "Hirshfeld_charge_e": 0.59, "Hirshfeld_spin": 0.05}, {"part": "Cl", "count": 3, "distances_Å": {"Y–Cl": 2.507}, "Hirshfeld_charge_e": -0.37, "Hirshfeld_spin": 0.0}, {"part": "py", "count": 1, "distances_Å": {"Y–N": 2.234}, "Hirshfeld_charge_e": -0.47, "Hirshfeld_spin": 0.94}], "angles_degrees": {"Cl–Y–Cl": [110, 111, 114], "Cl–Y–N": [106, 109]}, "zero_point_energy_eV": 2.458, "atoms_Å": "Y 0.000 0.000 0.000; Cl 1.526 -0.205 1.978; Cl -2.029 -1.466 0.141; Cl -0.630 2.400 -0.365; C 0.590 -1.402 -2.837; C 1.281 -1.756 -3.965; C 2.662 -1.431 -4.108; C 3.260 -0.743 -3.011; C 2.522 -0.414 -1.905; N 1.165 -0.711 -1.769; H -0.468 -1.658 -2.716; H 0.750 -2.297 -4.755; H 3.231 -1.702 -4.999; H 4.320 -0.469 -3.033; H 2.980 0.105 -1.055"}}], "run_times": ["ωB97X-D3(BJ) relaxations of a neutral species, with its vibrations, and its single points in four functionals and with spin–orbit coupling, and its ions at that structure, its Hartree–Fock orbitals and its dipole in small fields, in PySCF (15 atoms): 977 s on 16 vCPUs (Intel Xeon).", "search over the ions' shapes, conformers and spins, with the learned potential OrbMol-v2, 4 runs (4 to 15 atoms): 22 to 84 s each on 4 vCPUs (AMD EPYC).", "ωB97X-D3(BJ) relaxations of a cation, with its vibrations, and its single points in four functionals and with spin–orbit coupling, in PySCF (15 atoms): 1,056 s on 16 vCPUs (AMD EPYC).", "ωB97X-D3(BJ) relaxations of an anion, with its vibrations, and its single points in four functionals and with spin–orbit coupling, in PySCF (15 atoms): 1,485 s on 16 vCPUs (Intel Xeon).", "search over shapes, conformers and spins, with the learned potential OrbMol-v2 (14 atoms): 62 s on 4 vCPUs (AMD EPYC).", "ωB97X-D3(BJ) relaxations of a neutral species, with its vibrations, and its single points in four functionals and with spin–orbit coupling, and its ions at that structure, its Hartree–Fock orbitals and its dipole in small fields, in PySCF (14 atoms): 1,652 s on 8 vCPUs (Intel Xeon).", "ωB97X-D3(BJ) relaxations of a cation, with its vibrations, and its single points in four functionals and with spin–orbit coupling, in PySCF (14 atoms): 1,210 s on 8 vCPUs (AMD EPYC).", "ωB97X-D3(BJ) relaxations of an anion, with its vibrations, and its single points in four functionals and with spin–orbit coupling, in PySCF (14 atoms): 1,185 s on 8 vCPUs (Intel Xeon).", "ωB97X-D3(BJ) relaxations of a neutral species, with its vibrations, and its single points in four functionals and with spin–orbit coupling, and its ions at that structure, its Hartree–Fock orbitals and its dipole in small fields, in PySCF, 3 runs (1 to 11 atoms): 20 to 590 s each on 4 vCPUs (AMD EPYC).", "ωB97X-D3(BJ) relaxations of a cation, with its vibrations, and its single points in four functionals and with spin–orbit coupling, in PySCF, 3 runs (1 to 11 atoms): 14 to 1,861 s each on 4 vCPUs (AMD EPYC, Intel Xeon).", "ωB97X-D3(BJ) relaxations of an anion, with its vibrations, and its single points in four functionals and with spin–orbit coupling, in PySCF, 2 runs (1 to 4 atoms): 13 to 439 s each on 4 vCPUs (AMD EPYC).", "ωB97X-D3(BJ) relaxations of an anion, in PySCF (11 atoms): 216 s on 4 vCPUs (AMD EPYC)."]}